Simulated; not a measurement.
{"formula": "SrCrF6", "space_group": "C2/m", "property": "Raman spectrum", "method": {"name": "harmonic modes at Γ, from force constants by displacements in r²SCAN+U", "program": "The DFT code, with our own scripts for the modes and their symmetries", "known_error": "In our tests on 11 magnets with a gap, ten of them with a U, half of 62 measured Raman lines were met within 1.2%, and nine in ten within 3.8%; none of those crystals had an imaginary mode at Γ."}, "notes": ["Only a few kinds of bond are examined in naming a mode's motion, so it may also stretch others.", "Scattering by magnons is left out.", "A negative frequency is an imaginary one.", "The remaining notes are on the crystal's structure and ground state.", "In our tests on five chlorides and bromides, the gap in r²SCAN with a U was up to 1.5 eV too narrow. We have tested no fluoride, whose gap may be several eV too narrow.", "r²SCAN+U can choose the wrong magnetic order, or give one to a crystal that really has none.", "With a U, an order of the d orbitals can distort a crystal far more than it really does."], "caution": "Some of these results are doubtful; see the notes after them.", "structure": {"cell": {"a": 6.209, "b": 7.19, "c": 4.6, "beta": 103.1}, "sites": [["Sr", "2a", 0, 0, 0], ["Cr", "2d", 0, 0.5, 0.5], ["F", "4i", 0.219, 0, 0.5764], ["F", "8j", 0.1013, 0.3251, 0.7798]], "relaxed_in": "r²SCAN+U (U = 1 eV on Cr)", "starting_structure": "a measured one from the Crystallography Open Database"}, "values": {"lines_allowed_by_symmetry": 9, "strongest_line_cm-1": null, "strongest_line_percent_of_area": null, "strongest_line_efficiency_1e-9_per_cm_per_sr": null, "total_efficiency_1e-9_per_cm_per_sr": null, "lines": [{"frequency_cm-1": -39, "symmetry": "Bg", "kinetic_energy_and_motion": "F 100%; turns CrF₆ groups"}, {"frequency_cm-1": 130, "symmetry": "Bg", "kinetic_energy_and_motion": "F 100%; turns CrF₆ groups"}, {"frequency_cm-1": 145, "symmetry": "Ag", "kinetic_energy_and_motion": "F 100%; turns CrF₆ groups"}, {"frequency_cm-1": 295, "symmetry": "Ag", "kinetic_energy_and_motion": "F 100%; bends CrF₆ groups"}, {"frequency_cm-1": 301, "symmetry": "Bg", "kinetic_energy_and_motion": "F 100%; bends CrF₆ groups"}, {"frequency_cm-1": 326, "symmetry": "Ag", "kinetic_energy_and_motion": "F 100%; bends CrF₆ groups"}, {"frequency_cm-1": 475, "symmetry": "Ag", "kinetic_energy_and_motion": "F 100%; stretches Cr–F antisymmetrically"}, {"frequency_cm-1": 498, "symmetry": "Bg", "kinetic_energy_and_motion": "F 100%; stretches Cr–F antisymmetrically"}, {"frequency_cm-1": 633, "symmetry": "Ag", "kinetic_energy_and_motion": "F 100%; stretches Cr–F symmetrically"}], "optical_modes_by_where_symmetry_allows_them": {"Raman": "5Ag + 4Bg", "infrared": "5Au + 7Bu"}}, "ground_state": {"method": "r²SCAN+U", "program": "dft", "energy_above_hull_meV_per_atom": 0, "magnetic_order": "ferromagnetic", "kind_of_order_is_decided_in_this_method": false}, "notes_on_the_results": {"notes": ["Those differ slightly, which adds to the error of any difference between the runs, and can by itself fail a check.", "The lines' areas aren't calculated. The DFT code gives a magnet's only in a GGA, and in PBEsol without a U this one has no gap, or almost none.", "An imaginary frequency means that in r²SCAN+U the crystal would distort along that vibration. Moving the atoms along the vibration at 39i cm⁻¹ would lower the space group to P-1.", "Its harmonic spectrum, by frozen waves, has a mode of 39i cm⁻¹ at Γ, so the crystal may distort at 0 K, and all of this is for the undistorted structure.", "The remaining notes are on the crystal's structure and ground state.", "The crystal's relaxation began in space group R-3m with 8 atoms in the primitive cell, and didn't keep that symmetry.", "The magnetic order is undecided, since the lowest states are too close to rank with confidence.", "The gap depends on the order: in r²SCAN+U and on the same k-points, another state, with opposed spins and no net moment, has a gap that is 0.14 eV wider."]}, "run_times": {"this_property": ["r²SCAN+U finite-difference Γ-point phonons with their ground state (8 atoms, 250 k-points, spin-polarised): 5.7 min on 16 vCPUs (AMD EPYC).", "r²SCAN+U finite-difference Γ-point phonons with their ground state (8 atoms, 1,024 k-points, spin-polarised): 7.1 min on 16 vCPUs (AMD EPYC).", "PBEsol single point (8 atoms, 96 k-points, spin-polarised): 8 s on 4 vCPUs (AMD EPYC).", "Together these used 3.4 vCPU-hours."]}}